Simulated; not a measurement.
{"formula": "CaPd5Sn3", "space_group": "Cmcm", "property": "Mössbauer parameters", "of": {"nucleus": "119Sn"}, "method": {"name": "r²SCAN", "program": "dft", "known_error": "In our tests its isomer shifts missed 27 measured ones by 0.12 mm/s on average, and its splittings were typically a quarter off, and too large for tin(II)."}, "notes": ["The parameters are for atoms at rest. Velocities are for the γ ray of 23.87 keV. The splitting has the sign of eQVzz, for the excited level's tabulated quadrupole moment Q of −132 mb (Stone, IAEA, INDC(NDS)-0833, 2021). A site's number counts its element's sites in the structure's order.", "The isomer shift is against CaSnO₃ or SnO₂, from the density at the nucleus by a straight line that is fitted to the measured shifts of 27 sites. How well it ranks similar crystals hasn't been tested.", "Spin–orbit coupling is left out, which can move the gradients at and beside Sn. In our tests it moved some heavy elements' by next to nothing, and Bi's in Bi₂Se₃ by over half.", "Where the asymmetry is near 1, the signs and Vzz's axis say little."], "caution": "The crystal's structure or ground state is in some doubt; see the notes after the results.", "structure": {"cell": {"a": 4.004, "b": 13.998, "c": 13.388}, "sites": [["Ca", "4c", 0, 0.1126, 0.25], ["Pd", "4a", 0, 0, 0], ["Pd", "8f", 0, 0.1949, 0.5653], ["Pd", "8f", 0, 0.452, 0.1448], ["Sn", "4c", 0, 0.8721, 0.25], ["Sn", "8f", 0, 0.3785, 0.5465]], "relaxed_in": "r²SCAN", "starting_structure": "a guess, made by putting other elements into a known structure and scaling its cell"}, "values": {"sites": {"Sn1": {"isomer_shift_mm_per_s": 1.83, "quadrupole_splitting_mm_per_s": -0.87, "Vzz_1e21_V_per_m2": 9.14, "asymmetry": 0.96, "Vzz_axis": "along b"}, "Sn2": {"isomer_shift_mm_per_s": 1.76, "quadrupole_splitting_mm_per_s": 0.69, "Vzz_1e21_V_per_m2": -7.96, "asymmetry": 0.51, "Vzz_axis": "towards a neighbouring Pd"}}, "mean_isomer_shift_mm_per_s": 1.78}, "ground_state": {"method": "r²SCAN", "program": "dft", "energy_above_hull_meV_per_atom": 84, "magnetic_order": "none"}, "notes_on_the_results": {"notes": ["By Löwdin's projections, Sn1's valence shell holds 1.45 s and 2.73 p electrons, of which the p orbital along the axis of Vzz holds 0.91 electrons, and the two across it 0.91 each on average; Sn2's valence shell holds 1.42 s and 2.80 p electrons, of which the p orbital along the axis of Vzz holds 0.96 electrons, and the two across it 0.92 each on average. These counts move charge from anions to cations, so they compare only between sites with like neighbours, and to about 0.03 electron. In our tests an imbalance of under 0.2 electron followed the gradient poorly. In a few test crystals an s electron was worth about +3.6 mm/s of shift, and a p electron −0.4.", "The remaining notes are on the crystal's structure and ground state.", "The crystal's relaxation moved far from the starting structure."]}, "run_times": {"this_property": ["r²SCAN single point with electric field gradients, 2 runs (18 atoms): 17 s (240 k-points) and 70 s (576 k-points) on 16 vCPUs (Intel Xeon).", "r²SCAN single point (18 atoms, 240 k-points): 36 s on 16 vCPUs (Intel Xeon).", "Together these used 33 vCPU-minutes."]}}